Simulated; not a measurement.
{"formula": "Cu2HgSnSe3S", "space_group": "Cm", "property": "Seebeck coefficient against doping and temperature", "of": {"carriers": "holes"}, "method": {"name": "Boltzmann equation at a constant relaxation time, on r²SCAN's bands with spin–orbit coupling", "program": "The DFT code and BoltzTraP2 26.3.1", "known_error": "In our tests on six undoped semimetals at 300 K, it had the wrong sign in four, and missed the measured coefficients by 9 to 177 μV/K. In later tests with the DFT code on ScAs and WSi₂, whose bands overlap by over 1 eV, it had the right signs, and missed their small coefficients by up to 7 μV/K. In our tests on 18 doped crystals with gaps under 1 eV in r²SCAN, it missed 76 measured coefficients by 24 μV/K in the median, and nine in ten by under 100."}, "notes": ["BoltzTraP2 interpolated the bands from 499 k-points that symmetry leaves distinct, and misses further points near the edges by about 2 meV.", "The undoped values hang on the gap, and the coefficient above all on the assumption that electrons and holes have the same relaxation time.", "Each mass is that of one parabolic band with as many holes and the same conductivity or Seebeck coefficient. Those are of the holes alone, and count the undoped crystal's own among them.", "The values without an axis are for grains of all orientations side by side. In so low a symmetry the axes are the conductivity's principal ones, which are found anew at each doping and temperature.", "While one sign of carrier conducts, the coefficient depends on how the relaxation time changes with energy, and not on its length. The second set of values has scattering in proportion to the density of states, which in doped crystals missed measurements by more, nearly always falling short, and sometimes had the wrong sign.", "Doping only moves the Fermi level in the static crystal's bands, which is crude at 10²¹ per cm³. Phonon drag and polarons are left out, and whether the crystal can be so doped or so heated isn't calculated.", "The remaining notes are on the crystal's structure and ground state.", "r²SCAN puts Cu's and Ag's filled d levels too high, so such a compound's gap is typically 0.6 to 1.1 eV too narrow, and can close."], "caution": "Some of these results are doubtful; see the notes after them.", "values": {"net_doping_per_cm3": [1e+18, 1e+19, 1e+20, 1e+21], "seebeck_coefficient_microvolt_per_K": {"300 K": [-44, 98, 174, 63], "600 K": [-48, -2, 209, 115], "900 K": [-62, -42, 135, 151]}, "seebeck_coefficient_with_scattering_by_density_of_states_microvolt_per_K": {"300 K": [-84, -126, -65, 34], "600 K": [-55, -69, -127, 33], "900 K": [-42, -47, -87, -30]}, "seebeck_coefficient_by_axis_microvolt_per_K": {"best conducting": {"300 K": [-23, 122, 156, 59], "600 K": [-39, 10, 202, 109], "900 K": [-53, -32, 143, 146]}, "second": {"300 K": [-58, 82, 190, 67], "600 K": [-53, -12, 221, 123], "900 K": [-69, -51, 143, 161]}, "third": {"300 K": [-58, 72, 188, 62], "600 K": [-54, -7, 207, 112], "900 K": [-65, -44, 118, 145]}}, "conductivity_over_relaxation_time_1e18_per_ohm_m_s": {"300 K": [0.71, 0.66, 3.1, 29], "600 K": [2.2, 2.0, 3.5, 28], "900 K": [4.6, 4.5, 4.7, 26]}, "conductivity_over_relaxation_time_by_axis_1e18_per_ohm_m_s": {"best conducting": {"300 K": [0.86, 0.89, 4.3, 33], "600 K": [2.5, 2.3, 4.3, 32], "900 K": [4.9, 4.7, 5.3, 29]}, "second": {"300 K": [0.64, 0.55, 2.5, 29], "600 K": [2.1, 1.9, 3.2, 28], "900 K": [4.5, 4.3, 4.5, 27]}, "third": {"300 K": [0.63, 0.54, 2.5, 26], "600 K": [2.1, 1.9, 3.0, 25], "900 K": [4.5, 4.3, 4.3, 23]}}, "undoped_seebeck_coefficient_microvolt_per_K": {"300 K": -57, "600 K": -53, "900 K": -64}, "undoped_seebeck_coefficient_with_scattering_by_density_of_states_microvolt_per_K": {"300 K": -77, "600 K": -54, "900 K": -41}, "undoped_seebeck_coefficient_by_axis_microvolt_per_K": {"best conducting": {"300 K": -39, "600 K": -44, "900 K": -55}, "second": {"300 K": -68, "600 K": -57, "900 K": -71}, "third": {"300 K": -69, "600 K": -58, "900 K": -67}}, "undoped_conductivity_over_relaxation_time_1e18_per_ohm_m_s": {"300 K": 0.76, "600 K": 2.2, "900 K": 4.7}, "undoped_conductivity_over_relaxation_time_by_axis_1e18_per_ohm_m_s": {"best conducting": {"300 K": 0.9, "600 K": 2.5, "900 K": 4.9}, "second": {"300 K": 0.69, "600 K": 2.1, "900 K": 4.5}, "third": {"300 K": 0.68, "600 K": 2.1, "900 K": 4.5}}, "undoped_carriers_of_each_sign_per_cm3": {"300 K": 3e+18, "600 K": 1.2e+19, "900 K": 3.2e+19}, "fermi_level_below_the_valence_band_top_eV": {"300 K": [-0.05, -0.02, 0.05, 0.21], "600 K": [-0.11, -0.09, 0.0, 0.19], "900 K": [-0.16, -0.15, -0.06, 0.16]}, "conductivity_mass_in_electron_masses": {"300 K": [0.86, 0.87, 0.92, 0.96], "600 K": [0.93, 0.94, 0.95, 1.0], "900 K": [1.0, 1.0, 1.0, 1.1]}, "seebeck_mass_in_electron_masses": {"300 K": [1.4, 1.4, 1.7, 2.1], "600 K": [1.9, 1.9, 1.9, 2.1], "900 K": [2.0, 2.0, 2.0, 2.1]}, "highest_power_factor_over_relaxation_time_1e10_W_per_m_K2_s": {"300 K": 13, "600 K": 37, "900 K": 60}, "doping_at_that_power_factor_per_cm3": {"300 K": 4e+20, "600 K": 9e+20, "900 K": 1e+21}, "seebeck_coefficient_at_that_power_factor_microvolt_per_K": {"300 K": 100, "600 K": 124, "900 K": 151}, "gap_of_these_bands_eV": 0.0}, "structure": {"cell": {"a": 8.185, "b": 8.199, "c": 6.979, "beta": 125.59}, "sites": [["Cu", "4b", 0, 0.2354, 0], ["Hg", "2a", 0.4898, 0, 0.4815], ["Sn", "2a", 0.9987, 0, 0.4839], ["Se", "2a", 0.611, 0, 0.1987], ["Se", "4b", 0.1371, 0.2431, 0.7715], ["S", "2a", 0.0982, 0, 0.2107]], "relaxed_in": "r²SCAN", "starting_structure": "a calculated one from the Open Quantum Materials Database"}, "ground_state": {"method": "r²SCAN", "program": "dft", "energy_above_hull_meV_per_atom": 11, "magnetic_order": "none"}, "notes_on_the_results": {"notes": ["The undoped crystal's own electrons and holes change the coefficient by 10 μV/K or more up to 10¹⁹ per cm³ at 300 K, up to 10²⁰ at 600 K and up to 10²⁰ at 900 K, and the second set's often at heavier doping and lower temperature too. Those values, of which some even have their sign reversed, hang on the gap, and on giving electrons and holes the same relaxation time. r²SCAN can close a real gap. HSE06 gives these bands a gap of 0.40 eV.", "The bands have next to no gap or overlap, against a gap or overlap of under 0.05 eV without spin–orbit coupling. A narrow gap or an overlap can change much with the method, and these results with it.", "Within 0.3 eV of their top, the valence bands have maxima at a point near k = (0.03, 0.03, −0.03) (one valley, with one spin), at Γ (one valley, with one spin, 0.02 eV lower) and at Γ (one valley, 0.30 eV lower). Here k is in the reciprocal axes of the conventional cell. Valleys with a barrier of under 15 meV between them count as one. Where the coupling parts the spins, a valley that is named for a point may lie beside it.", "If the real crystal has a gap, even HSE06 may leave it too narrow or closed, since the structure was relaxed without one, which can move the bonds that set it.", "The highest power factor is sought among the dopings of 10¹⁷ to 10²¹ per cm³ that give the coefficient the carriers' own sign, and leave the Fermi level within 0.5 eV of the gap. At 900 K it is still rising at one of those limits."]}, "run_times": {"this_property": ["r²SCAN+SOC single point with band energies, 4 runs (8 atoms, 245 k-points): from 52 s (bands at 63 k-points) to 2.0 min (bands at 230 k-points) on 16 vCPUs (AMD EPYC), summing to 5.3 min.", "BoltzTraP2, band interpolation and Boltzmann transport (8 atoms, 10 bands, 499 irreducible k-points): 26 s on 4 vCPUs (AMD EPYC).", "BoltzTraP2, band interpolation and search for valleys (8 atoms, 10 bands, 499 irreducible k-points): 21 s on 4 vCPUs (Intel Xeon).", "Together these used 87 vCPU-minutes."]}}